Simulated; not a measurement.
{"material": "amorphous Sn₁₃Se₈₇", "nominal_atomic_percent": {"Se": 87.0, "Sn": 13.0}, "how_its_cells_were_made": "A learned potential (a NEP) cooled 6 melts of about 100 atoms (starting temperature 1200 K) at 0.7 K/ps, under 0.3 GPa, and another, PET-MAD, annealed them. VASP, in r²SCAN+rVV10 without spin, then relaxed each glass's atoms and volume at 0 K. The melts were cooled under a load, which was chosen to bring six trial glasses near their measured densities. So fast a quench leaves more disorder than a real glass has, and the composition may really crystallise or unmix.", "cell": "Number 4 of 6. One cell's values scatter about the glass's.", "atoms_in_the_cell": {"Se": 87, "Sn": 13}, "structure": {"method": "A learned potential's quench, last relaxed in r²SCAN+rVV10 by our DFT code.", "cubic_cell_side_angstrom": 14.66, "positions_angstrom": {"Se": [[11.8, 0.51, 6.29], [2.63, 8.74, 9.07], [8.67, 5.63, 10.58], [9.57, 12.86, 11.12], [0.26, 10.24, 3.03], [6.78, 8.67, 1.85], [5.58, 13.43, 14.29], [2.7, 5.08, 0.54], [8.23, 0.05, 10.89], [10.34, 7.48, 12.95], [9.0, 9.36, 12.51], [14.37, 5.07, 4.85], [2.96, 1.48, 13.54], [4.81, 5.65, 8.0], [7.89, 4.22, 8.86], [1.91, 12.83, 12.44], [2.51, 2.92, 6.79], [5.69, 13.49, 7.91], [12.87, 1.87, 9.8], [12.55, 8.02, 12.48], [12.32, 6.15, 9.59], [14.62, 6.81, 9.26], [12.82, 13.95, 0.29], [12.31, 7.23, 3.35], [9.23, 3.45, 1.48], [12.5, 13.44, 7.72], [12.34, 2.12, 13.92], [9.46, 3.06, 5.31], [4.7, 1.69, 11.98], [7.19, 2.63, 5.66], [11.7, 13.78, 11.75], [1.65, 13.74, 1.33], [5.57, 5.31, 12.58], [14.49, 12.8, 6.62], [3.32, 12.47, 10.51], [12.49, 9.1, 5.91], [9.02, 7.68, 7.59], [0.73, 13.98, 3.51], [9.84, 11.61, 8.21], [4.53, 9.14, 11.77], [5.17, 11.4, 11.42], [1.31, 0.41, 12.26], [14.39, 2.9, 0.03], [4.02, 0.45, 3.37], [5.86, 2.72, 0.27], [1.04, 10.27, 8.08], [1.09, 4.77, 9.49], [5.49, 1.16, 8.38], [6.79, 13.23, 5.85], [4.42, 10.86, 2.75], [11.24, 4.06, 13.01], [9.8, 2.77, 8.92], [12.12, 2.13, 3.28], [8.57, 6.57, 5.53], [7.81, 4.63, 12.52], [8.16, 8.89, 10.29], [14.35, 11.28, 10.85], [4.75, 8.8, 14.06], [5.69, 9.41, 6.36], [7.95, 0.06, 2.96], [9.73, 4.53, 3.48], [12.56, 11.65, 12.27], [9.23, 12.53, 0.23], [0.73, 1.55, 6.16], [11.46, 10.31, 0.65], [12.45, 5.83, 1.4], [6.93, 4.04, 1.84], [4.53, 3.83, 11.05], [7.79, 10.92, 9.22], [2.09, 7.82, 5.09], [11.49, 12.59, 3.81], [12.59, 4.72, 6.34], [13.61, 9.85, 9.01], [8.82, 0.69, 8.68], [3.25, 1.72, 8.69], [9.35, 0.13, 1.1], [1.57, 6.92, 14.34], [7.04, 11.88, 0.66], [1.88, 4.47, 2.66], [13.23, 8.96, 14.63], [0.01, 12.46, 0.32], [8.92, 10.09, 4.15], [2.87, 12.07, 6.03], [5.17, 5.95, 4.04], [2.63, 8.91, 0.43], [8.51, 7.16, 1.43], [0.66, 4.31, 11.8]], "Sn": [[3.79, 7.79, 6.97], [12.97, 14.47, 2.8], [6.62, 8.1, 4.37], [5.84, 0.48, 1.55], [10.4, 8.67, 2.41], [10.08, 9.77, 6.43], [13.25, 2.43, 7.31], [12.88, 4.12, 11.06], [13.41, 11.27, 4.82], [4.69, 12.85, 4.38], [13.9, 3.94, 2.45], [2.46, 10.21, 4.3], [6.39, 5.04, 6.08]]}}, "density": {"method": "The volume that VASP's r²SCAN+rVV10 gave after the learned potential's quench.", "known_error": "It was about 4% under the measured density in 32 chalcogenide glasses and films.", "g_per_cm3": 4.43}, "thermal_conductivity": {"method": "Calculated by the harmonic theory of Allen and Feldman, in r²SCAN+rVV10 without spin, by our plane-wave PAW DFT code. That relaxed the cell's atoms again at its volume, to 0.003 eV/Å, and found its force constants by perturbation theory, at 300 eV and Γ. They were interpolated to 4×4×4 wavevectors, with the long-ranged forces of the Born charges. A mode's diffusivity sums its couplings to the others by the heat flux, and we gave that sum's delta function a Gaussian's standard deviation of 0.34 meV, which is four spacings of the lower half of the modes. The modes have Bose–Einstein statistics, and the structure is frozen at every temperature. Anharmonicity, the long free paths of sound waves, any electrons' heat and a film's interfaces are left out.", "known_error": "It usually reads low, and it failed its check on changes. For about 35 chalcogenide glasses and films at room temperature, it gave a median of about 0.75 of the measured value, and 0.6 to 1.15 for eight in ten. Most bulk selenides read about 0.7, as did Ge₂Sb₂Te₅, the best-measured film, while one laboratory's films and two Te-rich glasses mostly read high. It followed the changes among bulk Ge–Ga–Se glasses, but among like tellurides it did worse than assuming none. Other temperatures are unchecked, and many such glasses soften or crystallise below 600 K.", "at_300_k_w_per_m_k": 0.124, "along_x_y_and_z_at_300_k_w_per_m_k": [0.119, 0.128, 0.124], "by_temperature_w_per_m_k": {"100 K": 0.114, "150 K": 0.12, "200 K": 0.122, "250 K": 0.123, "300 K": 0.124, "400 K": 0.124, "500 K": 0.125, "600 K": 0.125}}, "dielectric_response": {"method": "Perturbation theory in r²SCAN+rVV10 by our DFT code, on one shifted k-point, with the ions' part from the harmonic modes at Γ. One soft mode can dominate that part in a cell.", "known_error": "These weren't checked against measurements, and defect levels in a quenched cell's gap can inflate them. In 99 chalcogenide cells the electronic constant was a median 6% above that of a method in VASP, and the static one 9%.", "electronic_dielectric_constant": 7.66, "static_dielectric_constant": 10.5, "mean_born_charges_e": {"Se": -0.43, "Sn": 2.86}}, "run_times": ["r²SCAN+rVV10 relaxation, perturbation theory with a field and Allen–Feldman sums in our DFT code (100 atoms): 1,090 s on 16 vCPUs (AMD EPYC)."]}